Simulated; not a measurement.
{"formula": "BiNi2ScO6", "space_group": "R3", "property": "phonon spectrum", "method": {"name": "harmonic phonons by finite displacements in r²SCAN+U", "program": "The DFT code for the forces and phonopy 4.13 for the interpolation, with our own scripts for the force constants and sums", "known_error": "In our tests of r²SCAN on magnetic insulators, mostly with a U, the highest optical frequency at Γ, without any longitudinal shift, was typically 1% from the measured one and at worst 35% (17 crystals), and the entropy, which lacks the spins' part, up to 22% too low (4)."}, "notes": ["The force constants are from frozen waves at 4 distinct wavevectors, on a superlattice that is at least 10 Å across.", "The LO–TO splitting is from Born charges and ε∞ found by perturbation theory with PBEsol+U, on the crystal as relaxed in PBEsol+U, with a U of 6.2 eV on Ni, so the longitudinal modes and the highest frequency are less sure than the rest.", "The optical frequencies at Γ are without the shift of the longitudinal modes.", "The sums over the modes are given whether or not the crystal survives to each temperature, and leave out anharmonicity, thermal expansion and the spins' part.", "The forces are those of its calculated ferrimagnetic order at 0 K.", "An instability between the calculated wavevectors could be missed, as could a weak one to a uniform strain.", "The Debye temperature is that of a Debye spectrum with the same mean frequency, and can lie far from the usual one, which rests on the sound waves.", "The dispersion's lines are in the reciprocal axes of the conventional cell, and run from Γ up to the wave that doubles the primitive cell. A point with * is interpolated, which is least sure for the lowest branches, and can make a real mode imaginary. At ζ = 0 the longitudinal modes have their shift for that direction.", "Wavevectors q are in the reciprocal axes of the conventional cell.", "The vibrations are calculated without spin–orbit coupling, which can shift them with such heavy atoms.", "The remaining notes are on the crystal's structure and ground state.", "In our tests on oxides of divalent Mn or Ni, the gap in r²SCAN with a U was mostly too narrow, by up to 1.8 eV.", "r²SCAN+U can choose the wrong magnetic order, or give one to a crystal that really has none."], "structure": {"cell": {"a": 5.264, "c": 14.206}, "sites": [["Bi", "3a", 0, 0, 0], ["Ni", "3a", 0, 0, 0.2038], ["Ni", "3a", 0, 0, 0.7028], ["Sc", "3a", 0, 0, 0.4963], ["O", "9b", 0.0357, 0.6751, 0.7697], ["O", "9b", 0.0375, 0.3615, 0.2703]], "relaxed_in": "r²SCAN+U (U = 2.4 eV on Ni)", "starting_structure": "a calculated one from the Alexandria database"}, "values": {"has_imaginary_modes": false, "highest_frequency_cm-1": 642, "optical_frequencies_at_gamma_cm-1": [158, 187, 187, 220, 231, 231, 273, 273, 288, 288, 291, 307, 328, 328, 381, 392, 392, 431, 431, 431, 501, 504, 504, 530, 575, 575, 625], "highest_longitudinal_frequency_at_gamma_cm-1": 634, "frequencies_at_zone_boundary_cm-1": {"q = (0, 1/2, 1)": [93, 99, 117, 154, 163, 183, 197, 205, 226, 239, 276, 283, 298, 317, 326, 334, 345, 371, 394, 423, 437, 440, 460, 487, 521, 531, 542, 576, 607, 637], "q = (0, 0, 3/2)": [98, 98, 129, 150, 150, 177, 216, 238, 238, 254, 269, 269, 312, 312, 322, 322, 345, 379, 401, 401, 421, 421, 491, 510, 513, 513, 565, 565, 609, 642], "q = (1/2, 0, 1/2)": [99, 103, 122, 145, 158, 180, 216, 231, 243, 251, 260, 273, 288, 289, 320, 330, 360, 377, 394, 405, 431, 444, 450, 478, 507, 536, 551, 583, 616, 638]}, "dispersion_cm-1": {"(ζ, 0, 0)": {"ζ = 0": [0, 0, 0, 158, 187, 190, 220, 231, 235, 273, 274, 288, 291, 293, 307, 328, 342, 381, 392, 411, 431, 431, 485, 501, 504, 530, 544, 575, 625, 628], "ζ = 3/4*": [88, 92, 119, 160, 167, 178, 202, 222, 233, 263, 265, 278, 300, 306, 321, 331, 349, 370, 396, 415, 426, 438, 475, 490, 508, 532, 550, 576, 611, 639], "ζ = 3/2": [93, 99, 117, 154, 163, 183, 197, 205, 226, 239, 276, 283, 298, 317, 326, 334, 345, 371, 394, 423, 437, 440, 460, 487, 521, 531, 542, 576, 607, 637]}, "(ζ, ζ, 0)": {"ζ = 0": [0, 0, 0, 158, 187, 190, 220, 231, 235, 273, 274, 288, 291, 293, 307, 328, 342, 381, 392, 411, 431, 431, 485, 501, 504, 530, 544, 575, 625, 628], "ζ = 1/3*": [98, 106, 116, 148, 162, 178, 193, 213, 242, 262, 266, 272, 291, 302, 321, 338, 356, 378, 397, 409, 435, 445, 448, 476, 518, 530, 551, 581, 609, 637], "ζ = 1/2": [93, 99, 117, 154, 163, 183, 197, 205, 226, 239, 276, 283, 298, 317, 326, 334, 345, 371, 394, 423, 437, 440, 460, 487, 521, 531, 542, 576, 607, 637]}, "(0, 0, ζ)": {"ζ = 0": [0, 0, 0, 162, 187, 187, 224, 231, 231, 273, 273, 288, 288, 307, 328, 328, 352, 383, 392, 392, 431, 431, 462, 504, 504, 519, 575, 575, 612, 634], "ζ = 3/4*": [62, 65, 98, 163, 167, 179, 217, 221, 242, 268, 277, 284, 296, 300, 327, 329, 347, 384, 394, 397, 425, 430, 475, 502, 515, 516, 566, 574, 610, 639], "ζ = 3/2": [98, 98, 129, 150, 150, 177, 216, 238, 238, 254, 269, 269, 312, 312, 322, 322, 345, 379, 401, 401, 421, 421, 491, 510, 513, 513, 565, 565, 609, 642]}}, "density_of_states": {"bin_width_cm-1": 40, "percent_of_modes": [0, 1, 8, 4, 7, 9, 9, 10, 8, 7, 8, 6, 6, 7, 3, 7, 0]}, "mean_frequency_cm-1": 343, "mean_frequency_by_element_cm-1": {"Bi": 157, "Ni": 223, "Sc": 269, "O": 426}, "debye_temperature_of_the_mean_frequency_K": 657, "widest_gap_cm-1": 24, "branch_groups": [{"branches": 3, "range_cm-1": [0, 129], "kinetic_energy_percent": {"Bi": 67, "Ni": 16, "O": 12}}, {"branches": 14, "range_cm-1": [145, 360], "kinetic_energy_percent": {"O": 39, "Ni": 37, "Sc": 18}}, {"branches": 1, "range_cm-1": [368, 385], "kinetic_energy_percent": {"O": 88}}, {"branches": 10, "range_cm-1": [392, 583], "kinetic_energy_percent": {"O": 94}}, {"branches": 2, "range_cm-1": [607, 642], "kinetic_energy_percent": {"O": 94}}], "zero_point_energy_meV_per_atom": 63.7, "vibrational_free_energy_meV_per_atom": {"50 K": 64, "100 K": 62, "200 K": 54, "298 K": 39, "600 K": -45, "1000 K": -213}, "vibrational_entropy_J_per_K_mol_atoms": {"50 K": 0.9, "100 K": 3.8, "200 K": 11.6, "298 K": 18.7, "600 K": 33.9, "1000 K": 46.1}, "isochoric_heat_capacity_J_per_K_mol_atoms": {"50 K": 2.1, "100 K": 7.2, "200 K": 15.4, "298 K": 19.6, "600 K": 23.4, "1000 K": 24.3}, "isochoric_specific_heat_at_298_K_J_per_g_K": 0.418, "mean_on_site_force_constant_N_per_m": {"Bi": 446, "Ni": 194, "Sc": 220, "O": 186}, "rms_displacement_along_one_axis_at_298_K_Å": {"Bi": 0.057, "Ni": 0.066, "Sc": 0.066, "O": 0.074}, "rms_displacement_along_one_axis_at_0_K_Å": {"Bi": 0.026, "Ni": 0.039, "Sc": 0.041, "O": 0.054}, "rms_displacement_by_axis_at_298_K_Å": {"Bi": {"c": 0.059, "perpendicular to c": 0.055}, "Ni": {"c": 0.069, "perpendicular to c": 0.065}, "Sc": {"c": 0.067, "perpendicular to c": 0.065}, "O": {"c": 0.077, "perpendicular to c": 0.072}}}, "ground_state": {"method": "r²SCAN+U", "program": "dft", "energy_above_hull_meV_per_atom": 7, "magnetic_order": "ferrimagnetic"}, "notes_on_the_results": {"notes": ["The zone's boundary is listed only where a wave doubles the cell. The softest mode there has 68% of its kinetic energy on Bi, 14% on Ni and 11% on O. Bi moves furthest.", "The remaining notes are on the crystal's structure and ground state.", "Its opposed Ni moments are equal, as in an antiferromagnet, and it counts as ferrimagnetic only because no symmetry relates their sites."]}, "run_times": {"this_property": ["r²SCAN+U single point (10 atoms, 6×6×6 k-mesh, spin-polarised): 30 s on 4 vCPUs (AMD EPYC).", "r²SCAN+U single point, 92 runs (spin-polarised): from 15 s (10 atoms, 6×6×6 k-mesh) to 45 s (20 atoms, 108 k-points) on 16 vCPUs, summing to 46 min.", "PBEsol+U single point, 2 runs (10 atoms, spin-polarised): 9 s (98 k-points) and 22 s (7×7×7 k-mesh) on 4 vCPUs (AMD EPYC).", "PBEsol+U relaxation (10 atoms, 98 k-points, spin-polarised, 5 steps): 14 s on 4 vCPUs (AMD EPYC).", "PBEsol+U single point with band energies (10 atoms, 7×7×7 k-mesh, bands at 92 k-points, spin-polarised): 14 s on 16 vCPUs (AMD EPYC).", "PBEsol+U single point with band energies (10 atoms, 7×7×7 k-mesh, bands at 18 k-points, spin-polarised): 18 s on 4 vCPUs (AMD EPYC).", "PBEsol+U DFPT permittivity and Born charges with their ground state (10 atoms, 6×6×6 k-mesh, further k-points of its own for the field's response, spin-polarised): 41 s on 16 vCPUs (AMD EPYC).", "phonopy, phonon spectrum and thermal properties from given force constants (10 atoms): 5 s on 4 vCPUs (AMD EPYC).", "phonopy, phonon density of states from given force constants (10 atoms): 3 s on 4 vCPUs (AMD EPYC).", "phonopy, phonon dispersion from given force constants (10 atoms): 2 s on 4 vCPUs (AMD EPYC).", "Together these used 13 vCPU-hours."]}}